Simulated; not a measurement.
{"formula": "PbPdUO6", "space_group": "P-31c", "property": "effective masses", "method": {"name": "r²SCAN without spin–orbit coupling or phonons, as the bare bands' conductivity masses, averaged over each edge's carriers at 300 K", "program": "The DFT code and BoltzTraP2 26.3.1", "known_error": "We have no test on f bands, whose masses depend strongly on the functional."}, "notes": ["A carrier's mass is the harmonic mean over directions.", "The distance to the next band is the least at one k-point, among the states within 0.1 eV of the edge.", "In reality an actinide's 5f bands are much changed by spin–orbit coupling and by correlation, which are left out, so the figures for any edge that is made of them are only a rough guide.", "Coordinates of k are in the reciprocal axes of the conventional cell.", "The remaining notes are on the crystal's structure and ground state.", "Where empty 5f levels set the gap, that in r²SCAN can be far narrower than a hybrid functional's, and we haven't tested it against measurement.", "With spin–orbit coupling a gap in r²SCAN is usually too narrow, so it needn't be nearer the real one than the gap without."], "caution": "Some of these results are doubtful; see the notes after them.", "values": {"electron_mass_mₑ": 2.8, "electron_masses_by_direction_mₑ": {"in the ab plane": 2.2, "along c": 5.5}, "electron_density_of_states_mass_mₑ": 5.1, "effective_density_of_conduction_states_at_300_K_per_cm3": 2.9e+20, "conduction_bottom_at": "Γ", "distance_to_the_next_conduction_band_eV": 0.0, "hole_mass_mₑ": 1.3, "hole_masses_by_direction_mₑ": {"in the ab plane": 2.0, "along c": 0.75}, "hole_density_of_states_mass_mₑ": 2.1, "effective_density_of_valence_states_at_300_K_per_cm3": 7.7e+19, "valence_top_at": "near k = (0.66, −0.31, 0.46)", "distance_to_the_next_valence_band_eV": 0.46}, "structure": {"cell": {"a": 5.39, "c": 10.817}, "sites": [["Pb", "2b", 0, 0, 0], ["Pd", "2c", "1/3", "2/3", 0.25], ["U", "2d", "2/3", "1/3", 0.25], ["O", "12i", 0.0104, 0.369, 0.1468]], "relaxed_in": "r²SCAN", "starting_structure": "a calculated one from the Alexandria database"}, "ground_state": {"method": "r²SCAN", "program": "dft", "energy_above_hull_meV_per_atom": 50, "magnetic_order": "none"}, "notes_on_the_results": {"notes": ["Two bands meet at the conduction bottom, to within 5 meV.", "The gap of these bands, 1.37 eV, is well under HSE06's with spin–orbit coupling, 2.33, so their edges may be other states than the real ones, or have other shapes."]}, "run_times": {"this_property": ["r²SCAN single point with band energies, 2 runs (18 atoms, 48 k-points): 13 s (bands at 1 k-point) and 26 s (bands at 35 k-points) on 4 vCPUs (Intel Xeon).", "r²SCAN single point with band energies, 4 runs (18 atoms, 48 k-points): from 10 s (bands at 216 k-points) to 37 s (bands at 320 k-points) on 16 vCPUs, summing to 1.7 min.", "BoltzTraP2, band interpolation and Boltzmann transport (18 atoms, 12 bands, 462 irreducible k-points): 9 s on 4 vCPUs (AMD EPYC).", "Together these used 30 vCPU-minutes."]}}